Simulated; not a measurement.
{"subject": "MgZnO₂ with Ge on 12.5% of the Mg sites (2.6×10²¹ cm⁻³)", "series": ["Dopants on 12.5% of the Mg sites of MgZnO₂ (2.6×10²¹ cm⁻³)", "Ge on Mg in MgZnO₂"], "host": {"name": "MgZnO₂", "space_group": "Pmc2_1", "conventional_vectors_ang": {"a": [-3.265, 0.0, 0.0], "b": [0.0, 5.614, 0.0], "c": [0.0, 0.0, -5.153]}, "about": "Its lattice was relaxed beforehand in our DFT code, with r²SCAN. It's an ordered model of an alloy whose real crystals are usually disordered.", "conduction_edge_at": "Γ", "valence_edge_at": "Γ"}, "cell": {"about": "One neutral dopant in a periodic cell with the undoped lattice, so the dopants form an ordered array, all of them substitutional, with no pairs, clusters or compensating defects. It doesn't show whether so much can be dissolved, or how much of it would be active in a real sample. In particular, one neutral dopant can't form a negative DX centre by taking another's electron.", "formula": "Mg7Zn8O16Ge", "nearest_dopants_apart_ang": 7.6, "vectors_ang": [[0.0, -5.614, 5.153], [0.0, 5.614, 5.153], [-6.529, 0.0, -5.153]]}, "structure": {"method": "r²SCAN in VASP 6.6.1 (our patched build), on a k-mesh of 4×4×4, shifted off Γ, with our own optimiser. PBEsol first relaxed 6 starts with no symmetry in a cell of 64 atoms: the dopant on its site, with its neighbours moved out or in, with a bond broken in either of two ways, and shaken. r²SCAN then relaxed the lowest few there, each with the symmetry that it nearly had, and the best once more with no symmetry and a bond stretched. That search was repeated in a cell of 32 atoms, where free electrons cost more, and its best form, if new, was tried too. The lowest, and up to five others that might be lower at this concentration, were then relaxed in this cell. A form with less symmetry is taken only if it's lower by about 0.03 eV. In r²SCAN, a dopant whose valence differs from the replaced atom's began with a moment, and unless one is given lost it, or was lower without it. A hybrid's own relaxation, which wasn't run, might trap a carrier that this leaves free.", "known_error": "The search can miss a lower form for a dopant with two or more spare electrons. ", "site": "Mg site, beside 4 O", "point_group": "m", "keeps_the_site's_symmetry": true, "dopant's_move_ang": 0.07, "bonds_ang": ["O 1.928", "O 1.928", "O 1.946", "O 2.847"], "the_replaced_atom's_bonds_ang": ["O 1.957", "O 1.957", "O 1.967", "O 1.973"], "atoms_near_the_dopant_ang": ["Ge 0.000 0.000 0.000", "O 1.530 0.854 0.804", "O -1.530 0.854 0.804", "O 0.000 -1.747 0.858", "O 0.000 0.020 -2.846", "Zn 1.614 -2.711 0.051", "Zn -1.614 -2.711 0.051", "Mg -3.197 0.023 0.051", "Mg 3.197 0.023 0.051", "Zn 1.677 2.747 0.059", "Zn -1.678 2.747 0.059", "Zn 1.660 0.965 -2.641", "Zn -1.660 0.965 -2.641", "Mg 0.000 -1.894 -2.681", "Zn 1.609 0.940 2.847", "Zn -1.609 0.940 2.847", "O 0.000 -0.005 3.418", "Mg 0.000 -1.878 2.874", "O 0.000 3.626 0.485", "O 1.594 -2.734 -1.935", "O -1.594 -2.734 -1.935", "O 3.222 -0.003 -1.915", "O -3.222 -0.003 -1.915", "O 1.686 2.790 -1.920", "O -1.686 2.790 -1.920"], "notes": ["Here the host is distorted throughout the cell, which changes its bands too."]}, "lattice_strain": {"method": "r²SCAN in VASP 6.6.1 (our patched build): the doped cell's stress, less the undoped cell's and corrected for the plane waves' cutoff and the forces left on its atoms, over the host's stiffness. This is the strain that would free the cell, to first order, averaged over the dopant's orientations. It includes the free carriers' own effect. The bands below are at the undoped lattice, and the gap's further change is the undoped host's under this strain, in r²SCAN.", "known_error": "Against measured lattices, for 17 dopants in Si, Ge, diamond, GaAs, GaSb and two oxides, the median error in the strain over the dopants' density was 0.25 Å³, or 9%, with every sign right, which passed our check. In those oxides, Nb's in SrTiO₃ was 1% too large, and Sn's in In₂O₃ 37% too small. It has no layered host.", "mean_linear_strain_percent": 0.397, "by_axis_percent": {"along a": -0.689, "along b": -0.264, "along c": 2.145}, "linear_strain_over_the_dopants'_density_ang3": 1.5, "gap's_further_change_eV": -0.077}, "bands": {"method": "Each method is a self-consistent run in VASP 6.6.1 (our patched build) on the structure above, with a Gaussian smearing of 0.08 eV and no spin–orbit coupling. Our own script unfolds its orbitals by projecting them on the host's Bloch states. A doped cell's band edge is where most of the weight of the host's edge state has gone, so the dopant's own states may lie in the gap beyond it. Where the dopant splits degenerate states, an edge or valley is the mean of those that fold onto one k-point of the cell. Changes are from the same cell with no dopant, and an edge's own shift is against the mean potential at the cores of the host's atoms beyond the dopant's neighbours. A share on an atom is that of the weight within all the atoms' spheres. Carriers count as free where over half of their orbital (or 35%, if that gives a whole number of them) lies on the host's few states nearest the edge, or nearly all on its nearest dozen, and the edge itself holds some. Two filled orbitals that share one such state evenly count as one. The plane waves reach 430 eV, with the PAW files Ge_d_GW, Mg_GW, O_GW and Zn_GW. Levels are from the doped cell's valence edge, and their ranges are over the k-points that were run. The dopant's own are the states with over a quarter of their weight on it, within the energies that were looked at. For these levels, an edge that isn't well defined is taken as the undoped cell's, aligned by the potential at the cores, or, in a cell with no free carriers or partly filled band, as its lowest empty level, if that is higher.", "known_error": "Which of a dopant's carriers are bound, and its own levels, weren't checked against measurements, and one dopant in a cell can't be a mixture of charge states. Mo on 6.25% of In₂O₃'s In sites has no free electrons here in HSE06, though measured Mo-doped films have 2 to 5×10²⁰ cm⁻³. In our tests on F in ZnO and Al in Si, a cutoff of 620 eV with finer grids moved the meta-GGAs' change of gap, Fermi level and mass by at most 1%. For Al in 54 atoms of Si, a finer k-mesh moved HSE06's by 3%, 1% and under 1%. The array's shape matters. For 147 dopants in two shapes of cell, scaled to one concentration, r²SCAN's change of gap differed by a median of 0.012 eV (28% of it), and for one in ten by over 0.04 eV, or more than its own size.", "HSE06, a screened hybrid": {"k_mesh": "3×3×3, through Γ", "spin": "It was run without spin.", "outcome": "It gives no free carriers.", "undoped_gap_eV": 3.845, "conduction_edge": {"note": "It isn't well defined, since the dopant spreads its weight over levels that lie well apart.", "split_between": [{"shift_eV": -2.457, "weight_percent": 30}, {"shift_eV": 0.81, "weight_percent": 63}]}, "valence_edge": {"note": "It isn't well defined, since the dopant spreads its weight over levels that lie well apart.", "split_between": [{"shift_eV": -0.267, "weight_percent": 48}, {"shift_eV": 0.191, "weight_percent": 32}]}, "gap_between_the_cell's_filled_and_empty_bands_at_the_k_points_run_eV": 2.805, "conduction_band_at_the_level_that_one_electron_for_each_dopant_would_reach": {"slope_over_the_undoped_band's": 0.77, "with_only_the_seven_nearest_put_down_to_the_array": 0.76, "with_the_array's_own_slowing": 0.65, "weight_kept_percent": 77, "on_the_dopant_percent": 8.0, "mostly_in_its_shell": "p", "on_the_replaced_atom_when_undoped_percent": 1.1}, "impurity_bands_in_the_gap": [{"mean_eV": 0.17, "range_eV": [0.04, 0.25], "filled_percent": 100, "on_the_dopant_percent": 0, "on_its_neighbours_percent": 25, "can_hold_electrons": 2}, {"mean_eV": 1.76, "range_eV": [1.39, 1.85], "filled_percent": 100, "on_the_dopant_percent": 34, "on_its_neighbours_percent": 51, "can_hold_electrons": 2}], "dopant's_own_levels": [{"shell": "s", "lies": "in the gap", "mean_eV": 1.78, "range_eV": [1.67, 1.85], "filled_percent": 100, "on_the_dopant_percent": 35}], "energies_looked_at_eV": [-1.4, 8.2]}, "r²SCAN, a meta-GGA": {"k_mesh": "6×6×6, shifted off Γ", "spin": "It was run without spin.", "outcome": "It gives no free carriers.", "undoped_gap_eV": 2.657, "conduction_edge": {"note": "It isn't well defined, since the dopant spreads its weight over levels that lie well apart.", "split_between": [{"shift_eV": -1.72, "weight_percent": 35}, {"shift_eV": 0.836, "weight_percent": 58}]}, "valence_edge": {"note": "It isn't well defined, since the dopant spreads its weight over levels that lie well apart.", "split_between": [{"shift_eV": -0.268, "weight_percent": 46}, {"shift_eV": 0.179, "weight_percent": 34}]}, "gap_between_the_cell's_filled_and_empty_bands_at_the_k_points_run_eV": 2.037, "conduction_band_at_the_level_that_one_electron_for_each_dopant_would_reach": {"slope_over_the_undoped_band's": 0.77, "with_only_the_seven_nearest_put_down_to_the_array": 0.77, "with_the_array's_own_slowing": 0.66, "weight_kept_percent": 77, "on_the_dopant_percent": 7.7, "mostly_in_its_shell": "p", "on_the_replaced_atom_when_undoped_percent": 1.0}, "impurity_bands_in_the_gap": [{"mean_eV": 0.15, "range_eV": [0.06, 0.23], "filled_percent": 100, "on_the_dopant_percent": 0, "on_its_neighbours_percent": 22, "can_hold_electrons": 2}, {"mean_eV": 1.33, "range_eV": [0.94, 1.46], "filled_percent": 100, "on_the_dopant_percent": 30, "on_its_neighbours_percent": 53, "can_hold_electrons": 2}], "dopant's_own_levels": [{"shell": "s", "lies": "in the gap", "mean_eV": 1.34, "range_eV": [1.13, 1.46], "filled_percent": 100, "on_the_dopant_percent": 30}], "energies_looked_at_eV": [-1.4, 7.0]}, "TASK, a meta-GGA made for band gaps": {"k_mesh": "6×6×6, shifted off Γ", "spin": "It was run without spin.", "outcome": "It gives no free carriers.", "undoped_gap_eV": 3.776, "conduction_edge": {"note": "It isn't well defined, since the dopant spreads its weight over levels that lie well apart.", "split_between": [{"shift_eV": -2.613, "weight_percent": 25}, {"shift_eV": 0.682, "weight_percent": 67}]}, "valence_edge": {"note": "It isn't well defined, since the dopant spreads its weight over levels that lie well apart.", "split_between": [{"shift_eV": -0.267, "weight_percent": 49}, {"shift_eV": 0.234, "weight_percent": 31}]}, "gap_between_the_cell's_filled_and_empty_bands_at_the_k_points_run_eV": 2.912, "conduction_band_at_the_level_that_one_electron_for_each_dopant_would_reach": {"slope_over_the_undoped_band's": 0.78, "with_only_the_seven_nearest_put_down_to_the_array": 0.77, "with_the_array's_own_slowing": 0.63, "weight_kept_percent": 72, "on_the_dopant_percent": 8.3, "mostly_in_its_shell": "p", "on_the_replaced_atom_when_undoped_percent": 0.8}, "impurity_bands_in_the_gap": [{"mean_eV": 0.13, "range_eV": [0.0, 0.29], "filled_percent": 100, "on_the_dopant_percent": 0, "on_its_neighbours_percent": 23, "can_hold_electrons": 4}, {"mean_eV": 1.44, "range_eV": [1.16, 1.55], "filled_percent": 100, "on_the_dopant_percent": 31, "on_its_neighbours_percent": 54, "can_hold_electrons": 2}], "dopant's_own_levels": [{"shell": "s", "lies": "in the gap", "mean_eV": 1.44, "range_eV": [1.21, 1.55], "filled_percent": 100, "on_the_dopant_percent": 31}], "energies_looked_at_eV": [-1.4, 8.0]}, "LAK, a meta-GGA made for gaps and bonding": {"k_mesh": "6×6×6, shifted off Γ", "spin": "It was run without spin.", "outcome": "It gives no free carriers.", "undoped_gap_eV": 2.852, "conduction_edge": {"note": "It isn't well defined, since the dopant spreads its weight over levels that lie well apart.", "split_between": [{"shift_eV": -1.831, "weight_percent": 34}, {"shift_eV": 0.822, "weight_percent": 59}]}, "valence_edge": {"note": "It isn't well defined, since the dopant spreads its weight over levels that lie well apart.", "split_between": [{"shift_eV": -0.261, "weight_percent": 48}, {"shift_eV": 0.199, "weight_percent": 32}]}, "gap_between_the_cell's_filled_and_empty_bands_at_the_k_points_run_eV": 2.153, "conduction_band_at_the_level_that_one_electron_for_each_dopant_would_reach": {"slope_over_the_undoped_band's": 0.78, "with_only_the_seven_nearest_put_down_to_the_array": 0.77, "with_the_array's_own_slowing": 0.67, "weight_kept_percent": 78, "on_the_dopant_percent": 7.7, "mostly_in_its_shell": "p", "on_the_replaced_atom_when_undoped_percent": 1.1}, "impurity_bands_in_the_gap": [{"mean_eV": 0.17, "range_eV": [0.08, 0.25], "filled_percent": 100, "on_the_dopant_percent": 0, "on_its_neighbours_percent": 23, "can_hold_electrons": 2}, {"mean_eV": 1.4, "range_eV": [1.02, 1.52], "filled_percent": 100, "on_the_dopant_percent": 31, "on_its_neighbours_percent": 53, "can_hold_electrons": 2}], "dopant's_own_levels": [{"shell": "s", "lies": "in the gap", "mean_eV": 1.4, "range_eV": [1.09, 1.52], "filled_percent": 100, "on_the_dopant_percent": 31}], "energies_looked_at_eV": [-1.4, 7.2]}, "agreement": "The methods agree on the number of free carriers."}, "run_times": ["PBEsol relaxation of a doped cell in VASP, 12 runs (32 to 64 atoms): 125 to 1,493 s each on 8 vCPUs (AMD EPYC, Intel Xeon).", "r²SCAN relaxation of a doped cell in VASP, 8 runs (32 to 64 atoms): 790 to 4,156 s each on 32 vCPUs (AMD EPYC, Intel Xeon).", "r²SCAN relaxation of a doped cell in VASP, 2 runs (32 atoms): 1,125 to 3,508 s each on 16 vCPUs (AMD EPYC, Intel Xeon).", "r²SCAN bands of the doped cell in VASP (32 atoms): 577 s on 32 vCPUs (AMD EPYC).", "r²SCAN stress of the doped cell in VASP (32 atoms): 572 s on 32 vCPUs (Intel Xeon).", "r²SCAN stress of the undoped cell in VASP (32 atoms): 444 s on 32 vCPUs (AMD EPYC).", "r²SCAN bands of the undoped cell in VASP (32 atoms): 404 s on 32 vCPUs (AMD EPYC).", "TASK bands of the doped cell in VASP (32 atoms): 386 s on 32 vCPUs (AMD EPYC).", "TASK bands of the undoped cell in VASP (32 atoms): 360 s on 32 vCPUs (AMD EPYC).", "LAK bands of the doped cell in VASP (32 atoms): 389 s on 32 vCPUs (AMD EPYC).", "LAK bands of the undoped cell in VASP (32 atoms): 574 s on 32 vCPUs (Intel Xeon).", "HSE06 bands of the doped cell in VASP (32 atoms): 2,251 s on 32 vCPUs (AMD EPYC).", "HSE06 bands of the undoped cell in VASP (32 atoms): 1,768 s on 32 vCPUs (Intel Xeon)."]}